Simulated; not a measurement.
{"formula": "NbSeCl3", "space_group": "P2/c", "property": "point defect", "of": {"defect": "interstitial H"}, "method": {"name": "DD-RSH-CAM supercell at one k-point, with the atoms held where r²SCAN+rVV10 left them after a search in PBEsol, and corrected for its size", "program": "VASP 6.6.1, with our DFT code for the band gap and the permittivities, and pydefect 0.10.1 for the correction"}, "notes": ["Charges from +3 to −1 were calculated, in a supercell of 80 atoms whose images lie 13.4 Å apart. There, at one mean-value k-point, away from Γ, VASP relaxed 21 defect structures with PBEsol, and then, with r²SCAN+rVV10, the best at each charge that the defect held. A relaxation stops, often at its first step in the second functional, once it is predicted to gain under 4 meV more in the first or 8 meV in the second, and that gain is counted. One that runs out of steps may have up to 50 meV left. The size correction (after Kumagai and Oba) uses a static permittivity of 4.6 to 8.7 by axis.", "VASP then ran DD-RSH-CAM on three of the defect's structures and on the perfect cell, with the atoms held. Those are the states that were stable in r²SCAN or might become so, and the hybrid hasn't tested any other charge. The valence-band top is the perfect cell's highest level, moved by r²SCAN's step from its k-point to the true top, and the gap of 2.7 eV is DD-RSH-CAM's by our DFT code. DD-RSH-CAM's share of exact exchange falls from 100% at short range to 21% at long range, which is the inverse of the crystal's electronic permittivity, and is half way between at 0.4 Å. Where a band edge is made of d levels whose shell isn't full, DD-RSH-CAM's gap can be far too wide: by 1 to 3 eV in the monoxides from MnO to NiO (Liu et al., 2020, J. Phys.: Condens. Matter 32, 015502). In our tests it is 0.7 eV too wide in TiO₂, whose shell is empty, and in LiCoO₂, whose cobalt has no moment, it is 6.5 eV where HSE06 gives 4.2.", "Only its likeliest places were calculated, so a lower one may have been missed. Only the nearest neighbours are listed, so longer bonds may be left out."], "caution": "The crystal's structure or ground state is in some doubt; see the notes after the results.", "values": {"host_band_gap_eV": 2.67, "stable_charges": [1, 0, -1], "transition_levels": [{"charges": "+1/0", "above_valence_band_eV": 1.02, "below_conduction_band_eV": 1.65}, {"charges": "0/-1", "above_valence_band_eV": 2.27, "below_conduction_band_eV": 0.4}]}, "structure": {"cell": {"a": 6.255, "b": 6.715, "c": 11.932, "beta": 98.67}, "sites": [["Nb", "4g", 0.0732, 0.145, 0.1459], ["Se", "4g", 0.1719, 0.429, 0.3016], ["Cl", "4g", 0.1563, 0.1793, 0.5446], ["Cl", "4g", 0.2508, 0.0507, 0.8046], ["Cl", "4g", 0.3612, 0.2905, 0.0673]], "relaxed_in": "r²SCAN+rVV10", "starting_structure": "a measured one from the Crystallography Open Database"}, "ground_state": {"method": "r²SCAN+rVV10", "program": "our DFT code", "energy_above_hull_meV_per_atom": 0, "magnetic_order": "none"}, "notes_on_the_results": {"notes": ["As the Fermi level rises through the gap, the defect's charge goes from +1 to 0, then −1. (+1/0) lies 1.02 eV above the valence-band top and 1.65 eV below the conduction-band bottom. (0/−1) lies 2.27 eV above the valence-band top and 0.40 eV below the conduction-band bottom.", "Counting from the valence-band top, the study from r²SCAN+rVV10's energies, in HSE06's gap of 1.8 eV, has (+1/0) at 0.84 eV; (0/−1) at 1.32 eV. That puts (+1/0) 0.97 eV and (0/−1) 0.49 eV below HSE06's conduction-band bottom.", "At a charge of +1, it has 1 Cl at 1.33 Å. At a charge of 0, with one unpaired electron and 75% of the atoms' spin on one Nb, it has 1 Cl at 1.32 Å. At a charge of −1, it has 1 Se at 1.52 Å.", "The remaining notes are on the crystal's structure and ground state.", "At its size, the gap in r²SCAN+rVV10 is typically 20 to 40% too narrow, by our tests, and can be under half the real one."], "on_the_method": {"known_error": "This sort of defect wasn't checked systematically, but donors' levels deeper than 0.1 eV were 0.4 eV from measured ones on average, and anion vacancies' 0.2 eV."}}, "run_times": {"this_property": ["Our DFT code, r²SCAN DFPT permittivity and Born charges with their ground state (20 atoms, 48 k-points, further k-points of its own for the field's response): 44 s on 16 vCPUs (AMD EPYC).", "Our DFT code, RPA@r²SCAN dielectric matrix at one q-point with its ground state (20 atoms, 2 k-points, 2,067 empty bands, 150 eV screening cutoff): 1.7 min on 16 vCPUs (AMD EPYC).", "Our DFT code, DD-RSH-CAM single point (20 atoms, 36 k-points): 2.7 min on 32 vCPUs (AMD EPYC).", "Our DFT code, DD-RSH-CAM's screened stand-in single point with band energies (20 atoms, 36 k-points, bands at 2 k-points): 3.6 min on 32 vCPUs (AMD EPYC).", "Our DFT code, r²SCAN single point (20 atoms, 24 k-points): 12 s on 4 vCPUs (AMD EPYC).", "Our DFT code, r²SCAN single point (20 atoms, 90 k-points): 11 s on 16 vCPUs (AMD EPYC).", "Our DFT code, r²SCAN single point with band energies, 2 runs (20 atoms, 24 k-points): 15 s (bands at 33 k-points) and 19 s (bands at 76 k-points) on 16 vCPUs (AMD EPYC).", "Our DFT code, r²SCAN single point with band energies (20 atoms, 24 k-points, bands at 8 k-points): 16 s on 4 vCPUs (AMD EPYC).", "Our DFT code, HSE06 single point with band energies (20 atoms, 36 k-points, bands at 2 k-points): 4.6 min on 32 vCPUs (AMD EPYC).", "Our DFT code, r²SCAN single point with band energies (20 atoms, 50 k-points, bands at 4 k-points): 8 s on 16 vCPUs (AMD EPYC).", "Our DFT code, r²SCAN DFPT Γ-point phonons, permittivity and Born charges with their ground state (20 atoms, 48 k-points, further k-points of its own for the field's response): 2.5 min on 16 vCPUs (AMD EPYC).", "pydefect, finite-size charge corrections, 23 runs: 2 to 3 s each on 4 vCPUs (AMD EPYC), summing to 57 s.", "Its runs, timed or not, include those on the perfect crystal, and the semilocal search for the defect's structures."]}}